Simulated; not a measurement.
{"step": "HI* → H* + I*", "covered_by": "hfac*, 3 in the cell, or 1.9 a nm²", "abbreviations": {"hfac": "hexafluoroacetylacetonate, C5HO2F6"}, "face": "Ir(111)", "about": "Part of a network of reactions for the thermal atomic layer deposition of Ir on itself. The slab was cut from the crystal at rev-vdW-DF2's lattice (a = 3.859 Å), and is 11.1 Å thick, with its lowest 67% of atoms held. In rev-vdW-DF2's tests of this slab with Cl, CO and an adatom, a finer k-mesh than the energies' moved an energy of adsorption by up to 0.02 eV (1.0%), a wider cell (where the site was the same) by 0.05 eV (2.3%), and more held layers by 0.06 eV (2.9%), where the percentages are of those energies' mean size.", "method": "Plane-wave PAW DFT in our DFT code. rev-vdW-DF2 made the structures and vibrations, from starts that learned potentials proposed, and r²SCAN+rVV10, optB88-vdW and RPBE are single points on those structures. optB88-vdW is close kin to rev-vdW-DF2, so their agreement shows little. RPBE has no dispersion, so it binds large fragments too weakly, to the slab and to each other. A star marks what is adsorbed. Energies are electronic, with no zero-point energy unless they say so. PET-MAD ran with D3 dispersion. The slab is Ir150, with its lowest 100 atoms held, in a cell of 1.61 nm² by 30 Å, with a dipole correction. Its k-mesh is 2×2 shifted for structures and 3×3 shifted for energies, which are extrapolated from a Gaussian smearing of 0.2 eV. Each energy had a search for lower electronic states. rev-vdW-DF2's also tested for a magnet, and the other methods have spin only where it found one. In a bond or a structure the slab's atoms are marked (s) and the layer's (l), and z is from the slab's highest atom under the layer alone. Atoms count as bonded within 1.22 times the sum of their covalent radii plus 0.1 Å, and hollows of different stacking aren't told apart. Wavenumbers are with the slab held still, so by the reduced mass the stretch of a bond to one of its atoms is too low, by up to about half where that atom is much the lighter. The layer is held still too, so the stretch of a heavy atom's bond to one of its light atoms can be several times too low. The layer's copies are spectators, and whatever the equation names is added to them. Every structure has that same count, which stay whole on the slab but are arranged anew, and its energy is taken against the layer alone, as its own search arranged it, which needn't be the lowest way. What is added can squeeze the spectators into the rest of a small cell, which can cost more than on a wide face at this coverage. Only a metal atom that is added, bare or in a complex, may bond to spectators, and not if one of its ligands is their like. Any other bond to one counts as another species, and so as another step. Whether such a layer would form, or last at a process's temperature, isn't tested here. Each reactant and product is at its lowest found, in a cell of its own with the whole layer.", "the_layer_alone_in_rev-vdW-DF2": {"copies_by_their_bonds": {"C to 1 Ir (×2); O to 1 Ir (×2)": 3}}, "search": "The learned potential PET-MAD began 18 scans and 40 guesses with the bonds half made, tried tops in 80 further arrangements of the spectators, and refined the lowest. DFT tried 3 of its lowest paths, and a lower one may exist. Moves between sites, of the spectators too, are taken to be faster than the step.", "known_errors": ["Against 15 barriers of small molecules on Ru, Rh, Ir and NiAl, derived from measurements (three are those of functionals that match molecular beams, one of them RPBE), the mean absolute error was 0.41 eV (46% of the mean size) in rev-vdW-DF2, 0.50 (55%) in r²SCAN+rVV10, 0.35 (39%) in optB88-vdW and 0.16 (18%) in RPBE. On average rev-vdW-DF2 put the 7 from the gas 0.56 eV (77%) too low, the 5 splittings on the surface 0.29 eV (31%) too low and the 3 recombinations 0.28 eV (22%) too high. In rev-vdW-DF2, 29 differences between them of over 0.2 eV (0.87 on average) were 58% off, and 86% had the right sign. So rev-vdW-DF2 missed our pass mark (0.2 eV and 25%, with differences under 50% off and 85% right in sign). RPBE met it. Trends between faces are barely tested. No measured case had a halogen, a precursor or a large ligand, or was on Mo or a silicide.", "That check is of clean faces. Among spectators only two values were checked, water's binding among O on Ru and CO's barrier to burning among O on Rh (with 0.44 of a layer, against the measured 0.5), and the mean absolute error was 0.18 eV (20% of the mean size) in rev-vdW-DF2, 0.33 (37%) in r²SCAN+rVV10, 0.18 (21%) in optB88-vdW and 0.27 (30%) in RPBE. These are too few for a pass.", "A lower arrangement may exist. A fragment that is no step's reactant has seldom had such a start.", "Of 161 random states and tops on covered faces, a search twice as long from another seed found one lower by over 0.1 eV for 29 (18%), by 1.12 eV at most, and only a higher one for 25. It found one for 1 of the 2 that had none.", "In 14 random cases with no spin in the narrower cells, VASP's r²SCAN+rVV10 gave the saddles' heights over their two ends within 0.008 eV of this program's on average (1.0% of their mean size), and 0.04 eV at worst."], "outcome": "The top is a saddle that was converged on DFT's forces, with a negative curvature along its mode. DFT relaxations from its two sides gave the structures before and after it. Those could stop at 0.05 eV/Å, so either may be a shelf and no true minimum. The saddle's mode hardly changes the reacting I–H distance, so it's mainly another motion, such as a turn, a slide or an approach to the slab.", "top_above_the_reactants_eV": {"covered": {"rev-vdW-DF2": 0.06, "r²SCAN+rVV10": 0.05, "optB88-vdW": 0.08, "RPBE": 0.12, "range": "0.07 eV, of values near zero (0.03 eV without RPBE)"}}, "top_above_the_free_molecule_eV": {"covered": {"rev-vdW-DF2": -0.72, "r²SCAN+rVV10": -0.91, "optB88-vdW": -0.77, "RPBE": 0.16, "range": "1.07 eV, 167% of their mean size (0.19 eV without RPBE)", "signs": "differ, but only by RPBE's"}}, "top_above_the_products_eV": {"covered": {"rev-vdW-DF2": 1.65, "r²SCAN+rVV10": 1.86, "optB88-vdW": 1.58, "RPBE": 1.48, "range": "0.38 eV, 23% of their mean size (0.28 eV without RPBE)"}}, "reaction_energy_eV": {"covered": {"rev-vdW-DF2": -1.59, "r²SCAN+rVV10": -1.81, "optB88-vdW": -1.5, "RPBE": -1.36, "range": "0.45 eV, 29% of their mean size (0.31 eV without RPBE)", "signs": "agree"}}, "rates": {"about": "By transition-state theory, at kT/h over the highest in free energy of the top and the two sides, with no tunnelling, diffusion or count of equivalent paths. Where two fragments meet, a constant is per site, and is to be multiplied by both coverages. The adsorbate's atoms vibrate harmonically on a rigid slab, with imaginary modes and those under 50 cm⁻¹ raised to that, which understates the entropy of what is loosely bound. They leave out the layer's own vibrations and the entropy of its arrangements.", "°C": [200, 300, 400], "forward": {"rev-vdW-DF2_zero_point_change_to_the_top_eV": -0.04, "rev-vdW-DF2_prefactor_over_the_top_at_300_°C_per_s": "2.8e+12", "log10_rate_constant_per_s": {"rev-vdW-DF2": [12.2, 12.3, 12.3], "r²SCAN+rVV10": [12.2, 12.3, 12.3], "optB88-vdW": [12.0, 12.1, 12.2], "RPBE": [11.5, 11.7, 11.8], "range": [0.7, 0.6, 0.5], "range_without_RPBE": [0.2, 0.2, 0.1]}}, "backward": {"rev-vdW-DF2_zero_point_change_to_the_top_eV": -0.07, "rev-vdW-DF2_prefactor_over_the_top_at_300_°C_per_s": "2.1e+13", "log10_rate_constant_per_s": {"rev-vdW-DF2": [-3.6, -0.6, 1.5], "r²SCAN+rVV10": [-5.9, -2.5, -0.1], "optB88-vdW": [-2.8, 0.0, 2.1], "RPBE": [-1.8, 0.9, 2.8], "range": [4.1, 3.4, 2.9], "range_without_RPBE": [3.1, 2.5, 2.2]}}, "from_the_gas": {"about": "Of an ideal gas that is trapped at every collision, and then either leaves or takes this step, on 15 sites a nm². It assumes a free way to where the path begins, which may be a ready hole in the layer, so the real chance may be orders of magnitude lower.", "collisions_per_site_and_s_at_10_Pa": [7100.0, 6500.0, 6000.0], "log10_chance_per_collision_if_the_way_in_is_free": {"rev-vdW-DF2": [0.0, 0.0, 0.0], "r²SCAN+rVV10": [0.0, 0.0, 0.0], "optB88-vdW": [0.0, 0.0, 0.0], "RPBE": [-4.1, -3.7, -3.4], "range": [4.1, 3.7, 3.4], "range_without_RPBE": [0.0, 0.0, 0.0]}}}, "in_rev-vdW-DF2": {"apart": {"HI*": "I to 1 Ir", "H*": "H to 1 Ir", "I*": "I to 3 Ir"}, "along_the_path": {"before": {"eV_against_the_top_on_the_structures_mesh": -0.05, "parting_I1–H2_Å": 1.65, "bonded": "I to 1 Ir"}, "top": {"eV_against_the_top_on_the_structures_mesh": 0.0, "parting_I1–H2_Å": 1.68, "bonded": "I to 1 Ir"}, "after": {"eV_against_the_top_on_the_structures_mesh": -1.56, "parting_I1–H2_Å": 3.26, "bonded": "I to 3 Ir; H to 1 Ir"}}, "at_the_top": {"bonds_to_the_slab_Å": {"I1–Ir(s)": [2.7]}, "own_bonds_Å": {"I1–H2": 1.68}, "bader_charge_e": 0.3, "bader_charges_e": {"I1": 0.29, "H2": 0.01}, "work_function_eV": {"the_layer_alone": 6.14, "with_it": 5.72}, "wavenumbers_cm-1": "300i 31 70 101 223 1768", "to_the_nearest_spectators_Å": ["H2–F(l) 2.44", "I1–F(l) 4.10", "I1–F(l) 4.29"], "structure_Å": "I1 0.00 0.00 2.65; H2 0.76 -1.47 2.34; Ir(s) -0.13 0.32 -0.03; F(l) 0.98 -3.81 3.01; F(l) -3.07 -2.70 2.95; F(l) 3.99 -1.03 3.83"}}, "notes": ["Some of the clean face's values are from a cell of another width."], "doubts": ["The barrier to getting through the layer from the gas has no estimate here, and may be what limits this step."], "run_times": ["a search for a fragment's layers with the learned potential PET-MAD (234 atoms): 5,997 s on 16 vCPUs (AMD EPYC).", "anneals by molecular dynamics, and relaxations with a learned potential, and not DFT (192 atoms): 169 s on one shared H100.", "relaxations with a learned potential, and not DFT (192 atoms): 3 s on one shared H100.", "rev-vdW-DF2 relaxation of a slab in our DFT code, 4 runs (192 atoms): 476 to 725 s each on 16 vCPUs (AMD EPYC).", "a run of our DFT code that needed more memory, 3 runs (192 to 194 atoms): 409 to 481 s each on 16 vCPUs (AMD EPYC).", "a run of our DFT code that needed more memory, 2 runs (192 to 194 atoms): 1,212 to 2,033 s each on 32 vCPUs (AMD EPYC, Intel Xeon).", "rev-vdW-DF2 single point on a slab in our DFT code, with a search for lower electronic states, 2 runs (192 to 194 atoms): 1,430 to 1,584 s each on 60 vCPUs (AMD EPYC, Intel Xeon).", "a search for a fragment's poses with the learned potential PET-MAD (152 atoms): 255 s on 16 vCPUs (AMD EPYC).", "a search for a fragment's poses among spectators with the learned potential PET-MAD (194 atoms): 986 s on 16 vCPUs (AMD EPYC).", "a search for a step's saddles with the learned potential PET-MAD (194 atoms): 5,640 s on 16 vCPUs (AMD EPYC).", "rev-vdW-DF2 search for a saddle and its ends in our DFT code, with the learned potential PET-MAD choosing the steps (194 atoms): 4,182 s on 16 vCPUs (AMD EPYC).", "rev-vdW-DF2 single point on a slab in our DFT code, with a search for lower electronic states (192 atoms): 1,171 s on 32 vCPUs (AMD EPYC).", "r²SCAN+rVV10 single point on a slab in our DFT code, with a search for lower electronic states, 2 runs (192 to 194 atoms): 1,039 to 1,806 s each on 16 vCPUs (AMD EPYC).", "optB88-vdW single point on a slab in our DFT code, with a search for lower electronic states, 2 runs (192 to 194 atoms): 357 to 661 s each on 16 vCPUs (AMD EPYC, Intel Xeon).", "RPBE single point on a slab in our DFT code, with a search for lower electronic states, 2 runs (192 to 194 atoms): 303 to 304 s each on 16 vCPUs (AMD EPYC).", "rev-vdW-DF2 single point on a slab in our DFT code, with a search for lower electronic states (192 atoms): 203 s on 16 vCPUs (AMD EPYC).", "rev-vdW-DF2 force constants of an adsorbate by finite differences in our DFT code (194 atoms): 1,846 s on 16 vCPUs (Intel Xeon)."]}